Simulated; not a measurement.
{"formula": "Ca2MgZn3Ga4", "space_group": "P-4m2", "property": "relaxed structure and formation energy", "method": {"name": "r²SCAN", "program": "dft", "known_error": "On alloys and other crystals with few anions or none in our tests, it missed measured formation enthalpies by 0.05 eV per atom and volumes by 1.5% on average. Its competing phases and elements may have used any of our builds. Put on one zero, their energies agreed within 0.13 meV per atom in nine of ten, but about one magnetic run in fifty ended in another state."}, "notes": ["A learned potential took the relaxation's first steps, and DFT finished it. No distortion of lower symmetry was looked for, except any that an order of spins or orbitals brings, so the crystal may be unstable against one.", "The hull is built from a list of measured and predicted phases of these elements, in the same method. Most of those were relaxed by a learned potential and then loosely by DFT, which in a few left the potential's cell as it was.", "The states at the Fermi level are averaged over about 0.1 eV.", "A label such as Zn1 counts that element's sites, in the structure's order.", "Our list of phases has no other structure of this formula, so none was compared."], "structure": {"cell": {"a": 4.17, "c": 11.262}, "sites": [["Ca", "2g", 0, 0.5, 0.2602], ["Mg", "1a", 0, 0, 0], ["Zn", "1b", 0.5, 0.5, 0], ["Zn", "2g", 0, 0.5, 0.6346], ["Ga", "1c", 0.5, 0.5, 0.5], ["Ga", "1d", 0, 0, 0.5], ["Ga", "2g", 0, 0.5, 0.8529]], "relaxed_in": "r²SCAN", "before_relaxation": {"source": "a calculated one from the Alexandria database", "space_group": "P-4m2", "cell": {"a": 4.121, "c": 11.854}, "sites": [["Ca", "2g", 0, 0.5, 0.263], ["Mg", "1a", 0, 0, 0], ["Zn", "1b", 0.5, 0.5, 0], ["Zn", "2g", 0, 0.5, 0.6372], ["Ga", "1c", 0.5, 0.5, 0.5], ["Ga", "1d", 0, 0, 0.5], ["Ga", "2g", 0, 0.5, 0.8497]]}}, "values": {"formation_energy_eV_per_atom": -0.373, "energy_above_hull_meV_per_atom": 49, "cohesive_energy_eV_per_atom": 2.54, "band_gap_eV": 0.0, "states_at_fermi_level_per_eV_per_atom": 0.4, "unenhanced_sommerfeld_coefficient_mJ_per_K2_per_mol_of_atoms": 0.94, "density_g_per_cm3": 4.91, "volume_Å3_per_atom": 19.59, "magnetic_order": "none", "dimensions_of_bonding": 3, "is_polar": false, "nearest_neighbours_Å": {"Zn–Ga": 2.46, "Mg–Ga": 2.66, "Ca–Zn": 3.18}, "neighbours": {"Ca": "6 Zn (4 at 3.18 and 2 at 3.60 Å), 8 Ga (4 at 3.21 and 4 at 3.41 Å) and 2 Mg at 3.60 Å", "Mg": "4 Ga at 2.66 Å, 4 Zn at 2.95 Å and 4 Ca at 3.60 Å [distorted cuboctahedron]", "Zn1": "4 Ga at 2.66 Å, 4 Mg at 2.95 Å and 4 Ca at 3.60 Å [distorted cuboctahedron]", "Zn2": "5 Ga (1 at 2.46 and 4 at 2.58 Å) and 4 Ca at 3.18 Å", "Ga1 and Ga2": "4 Zn at 2.58 Å, 4 Ga at 2.95 Å and 4 Ca at 3.41 Å [distorted cuboctahedron]", "Ga3": "3 Zn (1 at 2.46 and 2 at 2.66 Å), 2 Mg at 2.66 Å and 4 Ca at 3.21 Å"}, "lowest_mixture_of_other_formulas": [{"formula": "CaGa2", "space_group": "P6_3/mmc", "share_of_atoms": 0.45, "formation_energy_eV_per_atom": -0.601, "structure_is_from": "the Materials Project"}, {"formula": "MgZn2", "space_group": "P6_3/mmc", "share_of_atoms": 0.3, "formation_energy_eV_per_atom": -0.165, "structure_is_from": "the Materials Project"}, {"formula": "CaZn2Ga2", "space_group": "I4/mmm", "share_of_atoms": 0.25, "formation_energy_eV_per_atom": -0.409, "structure_is_from": "Alexandria"}], "energy_above_that_mixture_meV_per_atom": 49}, "notes_on_the_results": {"notes": ["The formation energy is relative to fcc Ca, hcp Mg, hcp Zn and α-Ga.", "No lower state came from starting with parallel or opposed spins."]}, "run_times": {"relaxation_and_ground_state": ["The learned potential PET-MAD, first guess at the structure, which DFT may not use (10 atoms): 11 s on 4 vCPUs (Intel Xeon).", "r²SCAN single point, 11 runs (10 atoms): from 10 s (196 k-points, light settings) to 27 s (196 k-points, spin-polarised, light settings) on 4 vCPUs (AMD EPYC), summing to 3.5 min.", "r²SCAN single point, 2 runs (20 atoms, spin-polarised, light settings): 14 s (98 k-points) and 20 s (108 k-points) on 16 vCPUs (AMD EPYC).", "r²SCAN relaxation (10 atoms, 196 k-points, 4 steps): 24 s on 4 vCPUs (AMD EPYC).", "r²SCAN single point with band energies (10 atoms, 256 k-points, bands at 121 k-points): 15 s on 16 vCPUs (AMD EPYC).", "Together these used 29 vCPU-minutes."]}}